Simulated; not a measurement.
{"defect": "interstitial O", "place": "6.2 Å into the amorphous SiO₂ from interface 1, the Ga face, (0001), of GaN under SiO₂", "stack": "SiO₂ on the polar faces of GaN", "series": ["interstitial O in a stack of SiO₂ on the polar faces of GaN, by its depth at interface 1, the Ga face, (0001), of GaN under SiO₂"], "model": "The clean cell has 266 atoms and is 11.5 × 11.5 Å in the plane. It repeats 12 Å of GaN and 13 Å of amorphous SiO₂, with no vacuum. In the plane the GaN has r²SCAN's lattice constant (a = 3.184 Å). The film is one small, fully bonded network of about 2.3 g/cm³, which stands in for the glass. Interface 1 has 12 Ga–O bonds to the film. Interface 2 has seven N–Si and four N–Ga bonds to the film, with four Ga atoms in the film beside it. Both faces' bonding was chosen by counting electrons, to fill every bond and to offset the crystal's polarisation. The cell has one threefold Ga atom and three threefold O atoms. The cell is one of 48 networks that were annealed by switching bonds under a model of springs, with six H atoms on chosen sorts of site. The learned potential PET-MAD relaxed the lowest, and r²SCAN chose among eight for a low energy, a clean gap, a small field in the channel and a usual density. The cell was aged until 47 anneals and pushes with PET-MAD proposed nothing that r²SCAN put 0.01 eV lower. r²SCAN then relaxed its atoms and its period. A real interface has many local structures, and this is only one.", "method": "Plane-wave PAW DFT in our DFT code, with waves that fade out about a cutoff of 510 eV and end at 561, the one k-point (¼, ¼, ¼) and 0.01 eV of Gaussian smearing. The meta-GGA r²SCAN and the screened hybrid HSE06 each relaxed all the atoms, at a fixed lattice. The learned potential PET-MAD, which knows no charge, relaxed 74 starts near this site and proposed 26 forms. Rough neutral single points, and then the relaxed states' orbitals, suggested which charges could be stable with the Fermi level between about -1.1 and 4.8 eV on HSE06's scale below. No charge past ±4 was tried, nor past ±2 in a cell that differs from the clean one only by an O atom or an added H. r²SCAN relaxed the likeliest forms, and some that were built by rule, with the charge +2, +1, 0, −1 or −2. In each charge that it held, it also relaxed any new form among the lowest two that another learned potential found from those forms and 32 or more distortions. That search had two rounds, whose starts and forms are counted together, repeats included. The second had more and other distortions, and handed up to twice as many forms to r²SCAN. HSE06 relaxed the lowest of them and further starts, with the charge +2, +1, 0, −1 or −2. Each charge's lowest state was then solved again, in every functional, with a free spin and a search for lower electronic states. A charge counts only if it stays at the defect. Its periodic images are removed by this study's own solution of Komsa and Pasquarello's model, with a Gaussian charge and a fitted dipole between layers of calculated permittivity, lined up at the far atoms. As a check, HSE06 relaxed each state again in a cell of twice the area, without that search. A layer's band edges are calculated apart, in the same functional on a k-mesh, and lined up by the potential at its inner atoms. They are the bulk material's, and lack a thin layer's confinement, though a monolayer's are those of the lone sheet. A crystal's have r²SCAN's shift from spin–orbit coupling, which nothing else has, and a glass's lie in the tails of its bands. No energy has vibrations or temperature.", "known_errors": "Against 10 measured levels of dangling bonds at Si and SiC under SiO₂, HSE06 was 0.58 eV off on average (28% of the gap). That failed our check, as it did no better between like cases than predicting no change. On Si its +1/0 levels were on average 0.31 eV too low (28%), and its 0/−1 levels 0.13 eV too high (12%). On SiC those of a C adatom over a second-layer C, which may not be the measured centre, were 2.01 eV too high (62%). On the hollow site, which was tried afterwards, its +1/0 level was 0.43 eV too low (13%), and its 0/−1 level 0.92 eV too high (28%). Against 46 measured levels of main-group defects in bulk crystals, placed in the middle of such stacks' channels, HSE06 gave a value for 43, and was 0.13 eV off on average (7% of the gap). That missed our marks, but beat predicting no change between like cases. Against 24 measured levels of transition metals placed likewise, HSE06 was 0.18 eV off on average (13% of the gap). That passed our check. Against 9 measured levels in insulators, which are less surely assigned, HSE06 gave a value for 7, and was 0.54 eV off on average (8% of the insulator's calculated gap), mostly too low. That missed our marks, but beat predicting no change between like cases. Against 36 measured valence offsets at insulators, HSE06 was 0.73 eV off on average (36% of their size), mostly too low. That missed our marks, but beat predicting no change between like cases. HSE06's isotropic hyperfine couplings were a median of 22% from 9 measured ones. That missed our marks, but beat predicting no change between like cases. This stack's HSE06 barrier for holes from GaN into amorphous SiO₂, at its (0001) face, is 1.16 eV (53%) under the median of 4 laboratories' measurements, which span 1.4 eV. This stack's HSE06 barrier for holes from GaN into amorphous SiO₂, at its (000-1) face, is 1.60 eV (60%) under the median of 2 laboratories' measurements, which span 1.1 eV. This stack's HSE06 barrier for electrons from GaN into amorphous SiO₂, at its (0001) face, is 0.31 eV (11%) over one laboratory's measurement. This stack's HSE06 barrier for electrons from GaN into amorphous SiO₂, at its (000-1) face, is 1.10 eV (52%) over one laboratory's measurement. A 4×4 k-mesh moved r²SCAN's formation energies of seven defects by up to 0.03 eV (about 1%) in a stack on Si that is 12 Å wide, and a Si vacancy's by 0.18 eV (about 5%) in one of 11 Å. The search for forms had one round unless the method says two, and it can miss a lower one, above all in a glass. After one round, a harder search put some charge over 0.1 eV lower in r²SCAN in 18 of 70 random defects, by 0.55 eV on average (19% of those formation energies) and up to 1.3. After two, a third round did so in 8 of 50 others, by 0.47 eV on average (23% of those formation energies) and up to 1.0. A state with fewer than two unpaired electrons had our DFT code's light search for lower electronic states, and its standard one lowered none of 180 such states. In 139 defects, VASP's r²SCAN levels on the same structures differed by 0.02 eV on average (0.8% of the first layer's HSE06 gap).", "notes": ["The defect may have further levels in its own layer's wider gap, since a charge whose orbital lies in the bands of GaN can't be kept on it here.", "In charge +1 it lies 3.0 Å into the amorphous SiO₂ from interface 1, the Ga face, (0001), of GaN under SiO₂.", "In charge −1 it lies 0.9 Å into the amorphous SiO₂ from interface 1, the Ga face, (0001), of GaN under SiO₂.", "In charge −2 it lies 1.0 Å into the amorphous SiO₂ from interface 1, the Ga face, (0001), of GaN under SiO₂."], "conventions": "Edges, levels and orbitals count from each functional's own valence edge of GaN, where that layer comes nearest to the defect. A formation energy has the Fermi level there, and exchanges atoms with O₂ molecules. Atoms keep their numbers in the clean stack. The near atoms' places count from the defect's centre, with z across the layers. Each is at its periodic image nearest that, so a bond may cross the cell's edge. An IAO charge is an atom's charge in our DFT code's intrinsic atomic orbitals. A distortion includes any shift of whole layers against each other, which so small a cell can exaggerate.", "band_edges_eV": {"HSE06": {"GaN": {"valence": 0.0, "conduction": 3.21}, "amorphous SiO₂": {"valence": -1.07, "conduction": 6.4}}, "HISS": {"GaN": {"valence": 0.0, "conduction": 4.06}, "amorphous SiO₂": {"valence": -1.32, "conduction": 7.22}}, "TASK": {"GaN": {"valence": 0.0, "conduction": 3.11}, "amorphous SiO₂": {"valence": -0.94, "conduction": 7.56}}, "r²SCAN": {"GaN": {"valence": 0.0, "conduction": 2.36}, "amorphous SiO₂": {"valence": -0.77, "conduction": 5.59}}, "G₀W₀ from HSE06, in the bulk crystal, on HSE06's scale, with no like correction to the defect's levels": {"known_error": "G₀W₀'s edges aren't shown to be better than the hybrids'. It has no vertex terms or vibrations, its gap of Si is 1.41 eV, or 26% over the 1.12 measured at room temperature, and a start from r²SCAN made seven crystals' gaps 6 to 15% narrower.", "GaN": {"valence": -0.8, "conduction": 3.11}}}, "lowest held charges as the Fermi level rises through the gap of GaN": {"HSE06": ["+1", "0", "−1", "−2"], "HISS": ["+1", "0", "−1", "−2"], "TASK": ["0", "−1", "−2"], "r²SCAN": ["0", "−1", "−2"]}, "charge_transition_levels": [{"charges": "+1/0", "eV": {"HSE06": 0.01, "HISS": 0.33, "TASK": -0.2, "r²SCAN": -0.44}, "against GaN": {"in the gap": ["HSE06", "HISS"], "under the valence edge": ["TASK", "r²SCAN"]}, "in_HSE06": {"both_charges_can_be_the_lowest": true, "mass_weighted_distortion_angstrom_root_u": 22.5, "note": "The two charges differ in their bonds, so the distortion and any relaxation energy include that rebonding, which may have a barrier.", "from the edges of GaN, eV": {"over_valence": 0.01, "under_conduction": 3.2}, "from the edges of amorphous SiO₂, eV": {"over_valence": 1.08, "under_conduction": 6.39}, "at the fixed atoms of charge +1": {"vertical_level_eV": 2.15, "relaxation_energy_eV": 2.14}, "eV in a cell of twice the area": -0.03}}, {"charges": "0/−1", "eV": {"HSE06": 1.28, "HISS": 1.71, "TASK": 0.16, "r²SCAN": 0.4}, "against GaN": {"in the gap": ["HSE06", "HISS", "TASK", "r²SCAN"]}, "in_HSE06": {"both_charges_can_be_the_lowest": true, "mass_weighted_distortion_angstrom_root_u": 20.9, "note": "The two charges differ in their bonds, so the distortion and any relaxation energy include that rebonding, which may have a barrier.", "from the edges of GaN, eV": {"over_valence": 1.28, "under_conduction": 1.93}, "from the edges of amorphous SiO₂, eV": {"over_valence": 2.35, "under_conduction": 5.13}, "at the fixed atoms of charge −1": {"vertical_level_eV": 0.05, "relaxation_energy_eV": 1.22}, "eV in a cell of twice the area": 1.25}}, {"charges": "−1/−2", "eV": {"HSE06": 2.63, "HISS": 3.03, "TASK": 2.05, "r²SCAN": 2.11}, "against GaN": {"in the gap": ["HSE06", "HISS", "TASK", "r²SCAN"]}, "in_HSE06": {"both_charges_can_be_the_lowest": true, "mass_weighted_distortion_angstrom_root_u": 2.2, "from the edges of GaN, eV": {"over_valence": 2.63, "under_conduction": 0.58}, "from the edges of amorphous SiO₂, eV": {"over_valence": 3.7, "under_conduction": 3.77}, "at the fixed atoms of charge −1": {"vertical_level_eV": 4.01, "relaxation_energy_eV": 1.38}, "at the fixed atoms of charge −2": {"vertical_level_eV": 1.55, "relaxation_energy_eV": 1.08}, "eV in a cell of twice the area": 2.62}}], "U = E(q+1) + E(q−1) − 2E(q), in eV, by q": {"0": {"HSE06": 1.27, "HISS": 1.39, "TASK": 0.36, "r²SCAN": 0.84}, "−1": {"HSE06": 1.35, "HISS": 1.32, "TASK": 1.9, "r²SCAN": 1.71}}, "charge_states": [{"charge": "+1", "formation_energy_eV": {"HSE06": 1.71, "HISS": 1.37, "r²SCAN": 2.1}, "in_HSE06": {"net_spin_moment_mu_B": 1, "atoms": [{"atom": "O267", "bonds_angstrom": {"O260": 1.289, "Si182": 1.795}, "bond_angles_degrees": [131.4], "iao_charge": -0.18}, {"atom": "O260", "bonds_angstrom": {"O267": 1.289, "Si201": 1.818}, "bond_angles_degrees": [120.9], "iao_charge": -0.15, "iao_charge_in_the_clean_stack": -0.91}, {"atom": "Ga136", "bonds_angstrom": {"N129": 1.877, "N122": 1.889, "N121": 1.901}, "bond_angles_degrees": [113.3, 114.8, 120.1], "iao_charge": 0.99, "iao_charge_in_the_clean_stack": 0.96}, {"atom": "O153", "bonds_angstrom": {"Si185": 1.631, "Ga150": 1.853}, "bond_angles_degrees": [117.8], "iao_charge": -0.86, "iao_charge_in_the_clean_stack": -0.81}, {"atom": "Ga149", "bonds_angstrom": {"N123": 1.871, "N135": 1.884, "N133": 1.888}, "bond_angles_degrees": [115.9, 117.7, 119.6], "iao_charge": 0.96, "iao_charge_in_the_clean_stack": 0.98}, {"atom": "O152", "bonds_angstrom": {"Si201": 1.569, "Ga148": 1.812}, "bond_angles_degrees": [120.5], "iao_charge": -0.86, "iao_charge_in_the_clean_stack": -0.81}, {"atom": "Si182", "bonds_angstrom": {"O239": 1.597, "O233": 1.607, "O254": 1.609, "O267": 1.795}, "bond_angles_degrees": [90.1, 105.0, 108.4, 110.2, 112.6, 127.3], "iao_charge": 1.8, "iao_charge_in_the_clean_stack": 1.83}], "new_bonds_angstrom": {"Si182–O267": 1.79, "O260–O267": 1.29}, "broken_bonds_angstrom": {"Ga136–O153": 2.85, "Ga149–O152": 3.89, "Si182–O260": 2.82}, "largest_move_of_a_host_atom_angstrom": {"within 5 Å": 1.63, "beyond": 0.31}, "hirshfeld_spins": {"O260": 0.48, "O267": 0.43}, "hyperfine_couplings_MHz": [{"atom": "O260", "isotope": "O-17", "isotropic": -51.6, "principal_values": [-235.8, 38.4, 42.6]}, {"atom": "O267", "isotope": "O-17", "isotropic": -47.3, "principal_values": [-212.6, 32.8, 37.8]}, {"atom": "Si182", "isotope": "Si-29", "isotropic": 11.9, "principal_values": [10.8, 12.1, 12.7]}, {"atom": "Si201", "isotope": "Si-29", "isotropic": 10.9, "principal_values": [9.9, 11.2, 11.8]}], "localised_orbitals": [{"eV": 1.03, "spin": "down", "filling": 0.0, "share_on_the_near_atoms": 0.98, "largest_shares": {"O260": 0.46, "O267": 0.42}}], "included_correction_for_periodic_images_eV": 0.12, "near_atoms_angstrom": {"O258": [0.47, -0.36, 0.47], "Si199": [-0.03, 1.11, 0.94], "O218": [-0.55, 2.01, -0.3], "Si200": [1.77, -1.3, 0.3], "O237": [-1.25, 0.88, 2.0], "O210": [1.24, 1.83, 1.61], "O227": [1.79, -2.06, -1.11], "O215": [3.12, -0.38, 0.35], "O248": [1.81, -2.51, 1.35], "O239": [-3.32, 0.21, -0.75], "Si203": [-0.61, 3.44, -1.1], "Si198": [1.48, -2.15, -2.67], "O259": [1.74, -0.68, -3.3], "O226": [-0.05, -2.7, -2.72], "O220": [-2.12, -3.12, -0.88], "Si188": [-2.69, 1.17, 2.69], "O267": [-2.69, 1.19, -3.18], "O260": [-2.03, 0.5, -4.04], "Si182": [-4.04, 0.74, -2.08], "Si201": [-2.53, -1.2, -4.46], "O254": [-4.4, 2.29, -1.88], "O233": [-4.98, -0.41, -2.69], "O152": [-1.27, -1.59, -5.32], "Si185": [-2.75, -5.24, -4.31], "Ga148": [-1.3, -1.42, -7.12], "N123": [-0.86, 0.39, -7.62], "Ga149": [-2.16, 1.68, -7.24], "O153": [-2.23, 5.38, -5.31], "N122": [0.03, -2.67, -7.66], "N135": [-1.65, 3.47, -7.49], "Ga136": [-0.43, -4.45, -7.2], "N133": [-3.97, 1.18, -7.45], "Ga150": [-2.95, 4.81, -6.92], "N121": [0.55, 5.77, -7.37], "N129": [-2.17, -4.91, -7.71]}}, "change of HSE06's formation energy in a cell of twice the area, eV": 0.05, "higher_forms_without_the_electronic_search": {"r²SCAN": [{"eV_higher": 0.44, "net_spin_moment_mu_B": 1, "new_bonds_angstrom": {"O239–O267": 1.35}}]}}, {"charge": "0", "formation_energy_eV": {"HSE06": 1.72, "HISS": 1.69, "r²SCAN": 1.66}, "in_HSE06": {"net_spin_moment_mu_B": 0, "atoms": [{"atom": "O267", "bonds_angstrom": {"O258": 1.452, "Si199": 1.648}, "bond_angles_degrees": [103.0], "iao_charge": -0.49}, {"atom": "Si199", "bonds_angstrom": {"O218": 1.601, "O210": 1.609, "O237": 1.623, "O267": 1.648}, "bond_angles_degrees": [101.2, 108.9, 109.9, 110.9, 111.0, 114.5], "iao_charge": 1.85, "iao_charge_in_the_clean_stack": 1.85}, {"atom": "O258", "bonds_angstrom": {"O267": 1.452, "Si200": 1.651}, "bond_angles_degrees": [100.4], "iao_charge": -0.49, "iao_charge_in_the_clean_stack": -0.92}], "new_bonds_angstrom": {"Si199–O267": 1.65, "O258–O267": 1.45}, "broken_bonds_angstrom": {"Si199–O258": 2.43}, "largest_move_of_a_host_atom_angstrom": {"within 5 Å": 0.73, "beyond": 0.36}, "localised_orbitals": [{"eV": -0.36, "spin": "both", "filling": 1.0, "share_on_the_near_atoms": 0.58, "largest_shares": {"O258": 0.26, "O267": 0.25}}], "included_correction_for_periodic_images_eV": 0.0, "near_atoms_angstrom": {"O267": [0.0, 0.0, 0.0], "O258": [0.47, -0.94, 1.0], "Si199": [-0.2, 1.39, 0.86], "Si200": [1.87, -1.45, 0.3], "O218": [-0.59, 2.42, -0.31], "O237": [-1.36, 1.17, 1.97], "O210": [1.18, 1.84, 1.55], "O227": [1.61, -2.1, -1.13], "O215": [2.97, -0.27, 0.21], "O239": [-3.44, 0.42, -0.78], "O220": [-2.19, -2.76, -1.17], "Si198": [1.46, -2.12, -2.71], "O248": [2.35, -2.64, 1.23], "O259": [1.8, -0.66, -3.29], "O226": [-0.06, -2.62, -2.95], "Si203": [-0.59, 3.78, -1.18], "Si188": [-2.82, 1.32, 2.64]}}, "change of HSE06's formation energy in a cell of twice the area, eV": 0.01, "higher_forms_without_the_electronic_search": {"r²SCAN": [{"eV_higher": 0.05, "net_spin_moment_mu_B": 0, "new_bonds_angstrom": {"Si199–O267": 1.67, "O218–O267": 1.47}, "broken_bonds_angstrom": {"Si199–O218": 2.32}}, {"eV_higher": 0.18, "net_spin_moment_mu_B": 0, "new_bonds_angstrom": {"Si203–O267": 1.66, "O235–O267": 1.46}, "broken_bonds_angstrom": {"Si203–O235": 2.65}}, {"eV_higher": 0.24, "net_spin_moment_mu_B": 0, "new_bonds_angstrom": {"Si182–O267": 1.68, "O260–O267": 1.47}, "broken_bonds_angstrom": {"Ga149–O152": 3.7, "Si182–O260": 2.87}}, {"eV_higher": 0.27, "net_spin_moment_mu_B": 0, "new_bonds_angstrom": {"Si203–O267": 1.67, "O218–O267": 1.46}, "broken_bonds_angstrom": {"Si203–O218": 2.43}}, {"eV_higher": 1.75, "net_spin_moment_mu_B": 0, "new_bonds_angstrom": {"O239–O267": 1.52}}]}}, {"charge": "−1", "formation_energy_eV": {"HSE06": 3.0, "HISS": 3.41, "r²SCAN": 2.05}, "in_HSE06": {"net_spin_moment_mu_B": 1, "atoms": [{"atom": "O267", "bonds_angstrom": {"Si201": 1.666, "Ga148": 1.813}, "bond_angles_degrees": [122.3], "iao_charge": -0.73}, {"atom": "O152", "bonds_angstrom": {"Ga149": 1.832, "Si201": 1.85}, "bond_angles_degrees": [130.5], "iao_charge": -0.54, "iao_charge_in_the_clean_stack": -0.81}, {"atom": "Ga148", "bonds_angstrom": {"O267": 1.813, "N122": 1.941, "N123": 1.943, "N130": 1.948}, "bond_angles_degrees": [98.8, 108.9, 111.2, 112.1, 112.1, 113.5], "iao_charge": 0.93, "iao_charge_in_the_clean_stack": 0.96}], "new_bonds_angstrom": {"Ga148–O267": 1.81, "Si201–O267": 1.67}, "broken_bonds_angstrom": {"Ga148–O152": 3.07}, "largest_move_of_a_host_atom_angstrom": {"within 5 Å": 1.21, "beyond": 0.18}, "hirshfeld_spins": {"O152": 0.64, "O267": 0.29}, "hyperfine_couplings_MHz": [{"atom": "O152", "isotope": "O-17", "isotropic": -46.3, "principal_values": [-264.8, 61.9, 64.0]}, {"atom": "O267", "isotope": "O-17", "isotropic": -34.8, "principal_values": [-142.4, 18.2, 19.7]}, {"atom": "Ga149", "isotope": "Ga-69", "isotropic": -89.1, "principal_values": [-91.9, -90.0, -85.5]}, {"atom": "O260", "isotope": "O-17", "isotropic": -3.6, "principal_values": [-10.0, -0.6, -0.1]}], "localised_orbitals": [{"eV": 3.45, "spin": "down", "filling": 0.0, "share_on_the_near_atoms": 0.96, "largest_shares": {"O152": 0.59, "O267": 0.27}}], "included_correction_for_periodic_images_eV": 0.16, "near_atoms_angstrom": {"O258": [0.44, -0.38, 0.55], "Si199": [-0.04, 1.11, 0.95], "O218": [-0.47, 2.0, -0.33], "Si200": [1.73, -1.32, 0.27], "O237": [-1.28, 0.92, 2.0], "O210": [1.23, 1.84, 1.63], "O227": [1.64, -2.07, -1.13], "O215": [3.04, -0.36, 0.29], "O248": [1.87, -2.53, 1.32], "O239": [-3.37, 0.24, -0.61], "Si203": [-0.54, 3.43, -1.13], "Si198": [1.44, -2.12, -2.71], "O220": [-2.15, -2.93, -1.04], "O259": [1.79, -0.65, -3.29], "O226": [-0.08, -2.62, -2.89], "Si188": [-2.72, 1.17, 2.68], "Si201": [-2.54, -0.46, -4.36], "O267": [-1.23, -0.99, -5.23], "O152": [-1.95, 1.07, -5.22], "Ga148": [-1.33, -1.36, -7.01], "Ga149": [-2.16, 1.6, -6.96], "N123": [-0.84, 0.39, -7.7], "N122": [-0.06, -2.73, -7.52], "N130": [-3.11, -1.9, -7.58]}}, "change of HSE06's formation energy in a cell of twice the area, eV": -0.01, "higher_forms_without_the_electronic_search": {"r²SCAN": [{"eV_higher": 1.01, "net_spin_moment_mu_B": 1, "new_bonds_angstrom": {"Ga138–O267": 1.84, "Si198–O267": 1.86}, "broken_bonds_angstrom": {"Ga136–O153": 2.72}}]}}, {"charge": "−2", "formation_energy_eV": {"HSE06": 5.63, "HISS": 6.44, "r²SCAN": 4.16}, "in_HSE06": {"net_spin_moment_mu_B": 0, "atoms": [{"atom": "O267", "bonds_angstrom": {"Si201": 1.677, "Ga148": 1.765}, "bond_angles_degrees": [116.7], "iao_charge": -0.86}, {"atom": "Ga148", "bonds_angstrom": {"O267": 1.765, "N123": 1.954, "N122": 1.966, "N130": 1.972}, "bond_angles_degrees": [107.6, 107.6, 107.8, 110.2, 110.7, 113.0], "iao_charge": 0.92, "iao_charge_in_the_clean_stack": 0.96}, {"atom": "O152", "bonds_angstrom": {"Si201": 1.733, "Ga149": 1.739}, "bond_angles_degrees": [131.2], "iao_charge": -0.87, "iao_charge_in_the_clean_stack": -0.81}], "new_bonds_angstrom": {"Ga148–O267": 1.76, "Si201–O267": 1.68}, "broken_bonds_angstrom": {"Ga148–O152": 3.13}, "largest_move_of_a_host_atom_angstrom": {"within 5 Å": 1.29, "beyond": 0.21}, "localised_orbitals": [{"eV": 1.15, "spin": "both", "filling": 1.0, "share_on_the_near_atoms": 0.86, "largest_shares": {"O242": 0.34, "O152": 0.18, "O247": 0.12, "O260": 0.12}}, {"eV": 1.35, "spin": "both", "filling": 1.0, "share_on_the_near_atoms": 0.9, "largest_shares": {"O267": 0.27, "O242": 0.21, "O152": 0.16, "O260": 0.08}}, {"eV": 1.76, "spin": "both", "filling": 1.0, "share_on_the_near_atoms": 0.91, "largest_shares": {"O152": 0.45, "O247": 0.27, "O242": 0.08}}, {"eV": 2.15, "spin": "both", "filling": 1.0, "share_on_the_near_atoms": 0.96, "largest_shares": {"O152": 0.44, "O267": 0.26, "O242": 0.1, "O260": 0.07}}], "included_correction_for_periodic_images_eV": 0.64, "near_atoms_angstrom": {"O258": [0.46, -0.38, 0.56], "Si199": [-0.03, 1.11, 0.95], "O218": [-0.45, 2.01, -0.33], "Si200": [1.75, -1.31, 0.26], "O237": [-1.27, 0.91, 2.0], "O210": [1.23, 1.84, 1.65], "O227": [1.66, -2.07, -1.13], "O215": [3.06, -0.36, 0.28], "O239": [-3.34, 0.24, -0.59], "O248": [1.89, -2.52, 1.31], "Si203": [-0.52, 3.43, -1.13], "Si198": [1.42, -2.11, -2.71], "O259": [1.78, -0.64, -3.28], "O220": [-2.15, -2.96, -1.03], "O226": [-0.09, -2.62, -2.86], "Si188": [-2.72, 1.16, 2.67], "Si201": [-2.46, -0.39, -4.43], "O267": [-1.23, -1.24, -5.2], "O152": [-2.12, 1.12, -5.21], "Ga148": [-1.33, -1.36, -6.96], "Ga149": [-2.18, 1.59, -6.89], "N123": [-0.85, 0.39, -7.7], "N122": [-0.05, -2.73, -7.54], "N130": [-3.12, -1.89, -7.6]}}, "change of HSE06's formation energy in a cell of twice the area, eV": -0.02, "higher_forms_without_the_electronic_search": {"HSE06": [{"eV_higher": 0.09, "net_spin_moment_mu_B": 0, "new_bonds_angstrom": {"Ga146–O152": 2.17, "Ga148–O267": 1.79, "Si201–O267": 1.68}, "broken_bonds_angstrom": {"Ga136–O153": 2.93, "Ga148–O152": 2.45}}], "r²SCAN": [{"eV_higher": 0.08, "net_spin_moment_mu_B": 0, "new_bonds_angstrom": {"Ga146–O152": 2.15, "Ga148–O267": 1.79, "Si201–O267": 1.68}, "broken_bonds_angstrom": {"Ga136–O153": 2.91, "Ga148–O152": 2.46}}]}}], "to_add_to_HSE06's_formation_energies_eV": {"with O from amorphous SiO₂ that is in equilibrium with the element Si": 4.29}, "charges_tried_and_not_held": {"HSE06": {"+2": "the charge or a change of bonds went elsewhere in the stack"}, "r²SCAN": {"+2": "a hole lay in the stack's own filled states, wholly or in part"}}, "agreement_of_the_functionals": {"formation_energies_of_one_sign": "4 of 4"}, "run_times": ["r²SCAN relaxation in our DFT code, 28 runs (266 to 267 atoms): 59 to 4,234 s each on 16 vCPUs (AMD EPYC, AMD EPYC 9755, Intel Xeon).", "search of the defect's forms with the learned potential PET-MAD, 2 runs (267 atoms): 472 to 585 s each on 16 vCPUs (AMD EPYC).", "r²SCAN single point with a search for lower states in our DFT code, 5 runs (266 to 267 atoms): 170 to 564 s each on 16 vCPUs (AMD EPYC, Intel Xeon).", "r²SCAN rough single points on the proposed forms in our DFT code, 5 runs (267 atoms): 84 to 159 s each on 16 vCPUs (AMD EPYC, Intel Xeon).", "relaxations with a learned potential, and not DFT, 7 runs (267 atoms): 7 to 18 s each on one shared H100.", "HSE06 relaxation in our DFT code, 4 runs (266 to 267 atoms): 364 to 445 s each on 16 vCPUs (AMD EPYC, Intel Xeon).", "HSE06 single point with a search for lower states in our DFT code (266 atoms): 41 s on one H200.", "HSE06 relaxation in our DFT code, 2 runs (267 atoms): 1,016 to 1,213 s each on 32 vCPUs (AMD EPYC, Intel Xeon).", "HSE06 relaxation in our DFT code, 7 runs (267 to 533 atoms): 24 to 121 s each on one H100.", "HSE06 single point with a search for lower states in our DFT code, 8 runs (267 atoms): 40 to 152 s each on one H100.", "HISS single point with a search for lower states in our DFT code, 4 runs (267 atoms): 56 to 66 s each on one H100.", "HISS single point with a search for lower states in our DFT code (266 atoms): 93 s on one H200.", "TASK single point with a search for lower states in our DFT code, 4 runs (267 atoms): 13 to 17 s each on one H100.", "TASK single point with a search for lower states in our DFT code (266 atoms): 142 s on 16 vCPUs (AMD EPYC).", "r²SCAN relaxation in our DFT code (266 atoms): 18 s on one H100.", "HSE06 relaxation in our DFT code (532 atoms): 36 s on one H200."]}